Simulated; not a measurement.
{"formula": "FeNbO4", "space_group": "C2/m", "property": "shifts of the vibrations at Γ with pressure", "method": {"name": "harmonic modes at Γ, from force constants by displacements in r²SCAN+U, in cells with 2% less and more volume, with the shape and atoms relaxed, in the same magnetic order", "program": "The DFT code, with our own scripts for the modes and their slopes", "known_error": "We haven't tested a magnet's slopes against measurement, but in 14 insulators without moments, half of 62 measured slopes, all under 10 cm⁻¹ per GPa, were met within 0.4."}, "notes": ["A Grüneisen parameter is −d ln ν/d ln V, and a slope is that times the frequency over the bulk modulus, both at zero pressure and 0 K.", "In our tests, two codes' Grüneisen parameters differed by up to 0.15 for lines above 170 cm⁻¹, and mostly by up to 0.4 for those from 90 to 150, and none under 90 was compared. For a line near 90 cm⁻¹ that pressure softens fast, they were −5.9 and −4.4.", "Polar modes are taken at their transverse frequencies.", "The magnetic order lowers the symmetry, and so splits some lines. Their means are given.", "The cell's angles change too, so the axes' changes needn't add up to the volume's.", "The remaining notes are on the crystal's structure and ground state.", "In our tests on oxides, the gap in r²SCAN with a U missed measured ones by 0.5 eV on average, and was about as often too wide as too narrow.", "r²SCAN+U can choose the wrong magnetic order, or give one to a crystal that really has none."], "values": {"highest_mode_slope_cm-1_per_GPa": 5.4, "highest_mode_gruneisen_parameter": 1.09, "least_gruneisen_parameter_of_modes_from_50_cm-1": -1.53, "modes": [{"frequency_cm-1": 98, "symmetry": "Bg", "allowed_in": "Raman", "gruneisen_parameter": 0.3, "slope_cm-1_per_GPa": 0.1, "kinetic_energy_and_motion": "Nb 83%"}, {"frequency_cm-1": 130, "symmetry": "Ag", "allowed_in": "Raman", "gruneisen_parameter": -0.3, "slope_cm-1_per_GPa": -0.2, "kinetic_energy_and_motion": "Nb 59%, O 23%, Fe 19%"}, {"frequency_cm-1": 155, "symmetry": "Ag", "allowed_in": "Raman", "gruneisen_parameter": -0.1, "slope_cm-1_per_GPa": -0.1, "kinetic_energy_and_motion": "O 37%, Fe 36%, Nb 27%"}, {"frequency_cm-1": 159, "symmetry": "Au", "allowed_in": "infrared", "gruneisen_parameter": 1.2, "slope_cm-1_per_GPa": 1.1, "kinetic_energy_and_motion": "Fe 49%, Nb 45%"}, {"frequency_cm-1": 175, "symmetry": "Ag", "allowed_in": "Raman", "gruneisen_parameter": 0.04, "slope_cm-1_per_GPa": 0.0, "kinetic_energy_and_motion": "O 54%, Fe 28%, Nb 18%"}, {"frequency_cm-1": 189, "symmetry": "Bg", "allowed_in": "Raman", "gruneisen_parameter": 0.51, "slope_cm-1_per_GPa": 0.5, "kinetic_energy_and_motion": "Fe 60%, O 33%"}, {"frequency_cm-1": 212, "symmetry": "Bu", "allowed_in": "infrared", "gruneisen_parameter": -1.53, "slope_cm-1_per_GPa": -1.8, "kinetic_energy_and_motion": "O 71%, Fe 18%"}, {"frequency_cm-1": 227, "symmetry": "Bg", "allowed_in": "Raman", "gruneisen_parameter": -1.08, "slope_cm-1_per_GPa": -1.4, "kinetic_energy_and_motion": "O 71%, Fe 27%"}, {"frequency_cm-1": 236, "symmetry": "Au", "allowed_in": "infrared", "gruneisen_parameter": -1.05, "slope_cm-1_per_GPa": -1.4, "kinetic_energy_and_motion": "O 87%"}, {"frequency_cm-1": 241, "symmetry": "Bu", "allowed_in": "infrared", "gruneisen_parameter": 1.02, "slope_cm-1_per_GPa": 1.4, "kinetic_energy_and_motion": "O 72%, Fe 28%"}, {"frequency_cm-1": 243, "symmetry": "Bg", "allowed_in": "Raman", "gruneisen_parameter": -1.08, "slope_cm-1_per_GPa": -1.5, "kinetic_energy_and_motion": "O 95%"}, {"frequency_cm-1": 257, "symmetry": "Au", "allowed_in": "infrared", "gruneisen_parameter": -0.87, "slope_cm-1_per_GPa": -1.3, "kinetic_energy_and_motion": "O 91%"}, {"frequency_cm-1": 276, "symmetry": "Bu", "allowed_in": "infrared", "gruneisen_parameter": 1.54, "slope_cm-1_per_GPa": 2.4, "kinetic_energy_and_motion": "O 58%, Fe 29%"}, {"frequency_cm-1": 276, "symmetry": "Ag", "allowed_in": "Raman", "gruneisen_parameter": 1.06, "slope_cm-1_per_GPa": 1.6, "kinetic_energy_and_motion": "O 61%, Fe 28%"}, {"frequency_cm-1": 305, "symmetry": "Bu", "allowed_in": "infrared", "gruneisen_parameter": 1.22, "slope_cm-1_per_GPa": 2.1, "kinetic_energy_and_motion": "O 50%, Fe 39%"}, {"frequency_cm-1": 308, "symmetry": "Ag", "allowed_in": "Raman", "gruneisen_parameter": 2.56, "slope_cm-1_per_GPa": 4.5, "kinetic_energy_and_motion": "Fe 50%, O 41%"}, {"frequency_cm-1": 335, "symmetry": "Ag", "allowed_in": "Raman", "gruneisen_parameter": 1.04, "slope_cm-1_per_GPa": 2.0, "kinetic_energy_and_motion": "O 57%, Nb 23%, Fe 20%"}, {"frequency_cm-1": 336, "symmetry": "Bu", "allowed_in": "infrared", "gruneisen_parameter": 2.76, "slope_cm-1_per_GPa": 5.2, "kinetic_energy_and_motion": "O 74%, Fe 19%"}, {"frequency_cm-1": 354, "symmetry": "Bu", "allowed_in": "infrared", "gruneisen_parameter": 0.57, "slope_cm-1_per_GPa": 1.1, "kinetic_energy_and_motion": "O 68%, Nb 28%"}, {"frequency_cm-1": 376, "symmetry": "Ag", "allowed_in": "Raman", "gruneisen_parameter": 0.77, "slope_cm-1_per_GPa": 1.6, "kinetic_energy_and_motion": "O 98%"}, {"frequency_cm-1": 417, "symmetry": "Bu", "allowed_in": "infrared", "gruneisen_parameter": 1.23, "slope_cm-1_per_GPa": 2.9, "kinetic_energy_and_motion": "O 62%, Nb 31%"}, {"frequency_cm-1": 420, "symmetry": "Ag", "allowed_in": "Raman", "gruneisen_parameter": 1.06, "slope_cm-1_per_GPa": 2.5, "kinetic_energy_and_motion": "O 63%, Nb 29%"}, {"frequency_cm-1": 450, "symmetry": "Ag", "allowed_in": "Raman", "gruneisen_parameter": 1.01, "slope_cm-1_per_GPa": 2.6, "kinetic_energy_and_motion": "O 97%"}, {"frequency_cm-1": 459, "symmetry": "Au", "allowed_in": "infrared", "gruneisen_parameter": 3.12, "slope_cm-1_per_GPa": 8.1, "kinetic_energy_and_motion": "O 89%; stretches Nb–O"}, {"frequency_cm-1": 465, "symmetry": "Bu", "allowed_in": "infrared", "gruneisen_parameter": 0.97, "slope_cm-1_per_GPa": 2.5, "kinetic_energy_and_motion": "O 96%"}, {"frequency_cm-1": 472, "symmetry": "Ag", "allowed_in": "Raman", "gruneisen_parameter": 1.11, "slope_cm-1_per_GPa": 3.0, "kinetic_energy_and_motion": "O 85%"}, {"frequency_cm-1": 491, "symmetry": "Bg", "allowed_in": "Raman", "gruneisen_parameter": 2.85, "slope_cm-1_per_GPa": 7.9, "kinetic_energy_and_motion": "O 93%; stretches Nb–O"}, {"frequency_cm-1": 612, "symmetry": "Au", "allowed_in": "infrared", "gruneisen_parameter": 1.92, "slope_cm-1_per_GPa": 6.7, "kinetic_energy_and_motion": "O 98%; stretches Nb–O"}, {"frequency_cm-1": 645, "symmetry": "Bg", "allowed_in": "Raman", "gruneisen_parameter": 1.7, "slope_cm-1_per_GPa": 6.2, "kinetic_energy_and_motion": "O 98%; stretches Nb–O"}, {"frequency_cm-1": 720, "symmetry": "Ag", "allowed_in": "Raman", "gruneisen_parameter": 1.51, "slope_cm-1_per_GPa": 6.2, "kinetic_energy_and_motion": "O 89%; stretches Nb–O"}, {"frequency_cm-1": 747, "symmetry": "Bu", "allowed_in": "infrared", "gruneisen_parameter": 1.34, "slope_cm-1_per_GPa": 5.7, "kinetic_energy_and_motion": "O 93%; stretches Nb–O"}, {"frequency_cm-1": 868, "symmetry": "Ag", "allowed_in": "Raman", "gruneisen_parameter": 1.14, "slope_cm-1_per_GPa": 5.6, "kinetic_energy_and_motion": "O 94%; stretches Nb–O"}, {"frequency_cm-1": 874, "symmetry": "Bu", "allowed_in": "infrared", "gruneisen_parameter": 1.09, "slope_cm-1_per_GPa": 5.4, "kinetic_energy_and_motion": "O 95%; stretches Nb–O"}], "bulk_modulus_GPa": 177, "percent_change_of_axes_for_1_percent_of_volume": {"a": 0.37, "b": 0.28, "c": 0.35}}, "structure": {"cell": {"a": 12.549, "b": 3.838, "c": 6.694, "beta": 107.55}, "sites": [["Fe", "4i", 0.1985, 0, 0.3103], ["Nb", "4i", 0.1032, 0, 0.7279], ["O", "4i", 0.054, 0, 0.3657], ["O", "4i", 0.137, 0, 0.0091], ["O", "4i", 0.2568, 0, 0.6472], ["O", "4i", 0.3651, 0, 0.2988]], "relaxed_in": "r²SCAN+U (U = 2.5 eV on Fe)", "starting_structure": "a calculated one from the Materials Project"}, "ground_state": {"method": "r²SCAN+U", "program": "dft", "energy_above_hull_meV_per_atom": 0, "magnetic_order": "antiferromagnetic"}, "notes_on_the_results": {"notes": ["A separate calculation of its harmonic spectrum, by frozen waves, found no imaginary mode at its own wavevectors."]}, "run_times": {"this_property": ["r²SCAN+U relaxation in a fixed cell, 9 runs (24 atoms, 144 k-points, spin-polarised): from 21 s (1 step) to 70 s (5 steps) on 16 vCPUs, summing to 7.7 min.", "r²SCAN+U finite-difference Γ-point phonons with their ground state, 3 runs (24 atoms, 48 k-points, spin-polarised): 7.2 to 8.2 min each on 16 vCPUs (AMD EPYC), summing to 23 min.", "Together these used 8.3 vCPU-hours."]}}